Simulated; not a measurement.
{"formula": "Ca3Co(SeO3)4", "space_group": "I4_1/a", "property": "lattice thermal conductivity", "of": {"temperature_K": 300}, "method": {"name": "the phonons' Boltzmann equation by relaxation times, with three-phonon and isotope scattering but none by spins, and wave-like tunnelling between branches, on forces from r²SCAN+U", "program": "The DFT code and phono3py 4.13, with our own scripts for the force constants", "known_error": "In our tests near 300 K, some in PBEsol, crystals that were too anharmonic for this method or had imaginary modes came out at 0.3 to 4 times the measured value."}, "notes": ["The crystal is taken as perfectly ordered, and any mixing of its elements on one kind of site, as in a solid solution, would usually lower the conductivity, and greatly if their masses differ widely.", "The forces are those of the ferromagnetic state that was calculated, at 0 K. Heat that the spins carry is left out, and so is their scattering of phonons. That scattering would lower the lattice's part, above all where the spins are disordered. In our test at 300 K, MnF₂, MnO and MnTe, and NiO and Fe₂O₃ with a U, came out at 0.7 to 1.4 times their measured conductivities, but Cr₂O₃ at 3.4 times.", "An element's sites are numbered in the order in which the structure lists them.", "Wavevectors q are in the reciprocal axes of the conventional cell.", "The remaining notes are on the crystal's structure and ground state.", "In our tests on oxides, the gap in r²SCAN with a U missed measured ones by 0.5 eV on average, and was about as often too wide as too narrow.", "r²SCAN+U can choose the wrong magnetic order, or give one to a crystal that really has none."], "caution": "Some of these results are doubtful; see the notes after them.", "values": {"conductivity_W_per_m_K": null}, "structure": {"origin_choice": 2, "cell": {"a": 7.589, "c": 22.575}, "sites": [["Ca", "4a", 0, 0.25, 0.125], ["Ca", "8e", 0, 0.25, 0.3009], ["Co", "4b", 0, 0.25, 0.625], ["Se", "16f", 0.1689, 0.0703, 0.4414], ["O", "16f", 0.0825, 0.446, 0.8752], ["O", "16f", 0.0991, 0.0599, 0.6746], ["O", "16f", 0.1283, 0.3948, 0.0306]], "relaxed_in": "r²SCAN+U (U = 2.3 eV on Co)", "starting_structure": "a calculated one from the Materials Project"}, "ground_state": {"method": "r²SCAN+U", "program": "dft", "energy_above_hull_meV_per_atom": 0, "magnetic_order": "ferromagnetic", "kind_of_order_is_decided_in_this_method": false}, "notes_on_the_results": {"notes": ["The conductivity isn't settled, since the fitted force constants give imaginary phonons, among them one of 10i cm⁻¹ at the zone-boundary point q = (0, 0, 1) (in the Brillouin zone of I4_1/a), moving the atoms mostly perpendicular to c, with 32% of its kinetic energy on O (12% on O1 and 11% on O3), 30% on Se, 25% on Ca (22% on Ca2) and 13% on Co, so the crystal may be unstable at 0 K in this method, though the error from the fit or the k-points can be as large in a soft mode.", "With the imaginary modes simply left out, phono3py gives 0.90 W/(m K) at 300 K, as a mean over directions, with principal values from 0.78 to 0.96. That is by relaxation times and tunnelling, and without four-phonon scattering. It may be far off, and counts as no value. In our test in DFT, five real crystals with modes of up to 110i cm⁻¹ came out at 0.3 to 1.9 times their measured conductivities.", "In its harmonic spectrum, by frozen waves, a mode at Γ or on the zone's boundary is too soft, beside the calculation's noise, to be sure of its frequency or that it's real.", "The remaining notes are on the crystal's structure and ground state.", "The magnetic order is undecided, since the lowest states are too close to rank with confidence.", "The gap depends on the order: in r²SCAN+U and on the same k-points, another state, with opposed spins and no net moment, has a gap that is 0.06 eV wider."]}, "run_times": {"this_property": ["Drawing of randomly displaced supercells: 3 s on 4 vCPUs (Intel Xeon).", "r²SCAN+U single point, 40 runs (spin-polarised): from 41 s (120 atoms, 2 k-points) to 3.0 min (200 atoms, 2 k-points) on 16 vCPUs (AMD EPYC), summing to 63 min.", "PBEsol+U single point, 3 runs (40 atoms, spin-polarised): from 11 s (3×3×3 k-mesh) to 24 s (75 k-points) on 16 vCPUs (AMD EPYC), summing to 55 s.", "PBEsol+U search for the lowest filling of the orbitals (40 atoms, 9 k-points, spin-polarised, light settings): 55 s on 16 vCPUs (AMD EPYC).", "PBEsol+U relaxation (40 atoms, 3×3×3 k-mesh, spin-polarised, 5 steps): 22 s on 16 vCPUs (AMD EPYC).", "PBEsol+U single point with band energies, 3 runs (40 atoms, 75 k-points, spin-polarised): from 48 s (bands at 30 k-points) to 63 s (bands at 36 k-points) on 16 vCPUs (AMD EPYC), summing to 2.7 min.", "PBEsol+U DFPT permittivity and Born charges with their ground state (40 atoms, 3×3×3 k-mesh, spin-polarised): 15 min on 16 vCPUs (AMD EPYC).", "phono3py, harmonic phonons, after a fit of force constants to given forces (40 atoms, 150 q-points): 3.4 min on 16 vCPUs (Intel Xeon).", "phono3py, phonon Boltzmann transport by relaxation times with three-phonon scattering, after a fit of force constants to given forces (40 atoms, 150 q-points): 7.3 min on 16 vCPUs (Intel Xeon).", "Together these used 25 vCPU-hours."]}}